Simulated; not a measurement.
{"formula": "HgSnSe", "space_group": "Cmcm", "property": "plasma frequency and Fermi velocity", "method": {"name": "r²SCAN+rVV10", "program": "The DFT code and BoltzTraP2 26.3.1", "known_error": "In our tests on 28 metals, its plasma frequencies missed the measured ones by 13% in the median and were mostly too high, most of all in the magnets Fe and FeSn, at 1.7 and 2.6 times the measured."}, "notes": ["BoltzTraP2 interpolated the bands from 565 irreducible k-points. The sums over the Fermi surface are at 300 K, without spin–orbit coupling. The plasma frequency is Drude's, unscreened. All electrons are taken to have one mean free path λ, which isn't calculated. Correlations that make electrons heavier are left out."], "caution": "Some of these results are doubtful; see the notes after them.", "values": {"plasma_frequency_eV": 1.18, "rms_fermi_velocity_1e5_m_per_s": 5.09, "resistivity_times_mean_free_path_1e-16_ohm_m2": 193, "lowest_plasma_frequency_eV": 0.83, "highest_plasma_frequency_eV": 1.4, "resistivity_times_mean_free_path_along_best_axis_1e-16_ohm_m2": 146, "resistivity_times_mean_free_path_along_worst_axis_1e-16_ohm_m2": 304}, "structure": {"cell": {"a": 4.089, "b": 13.084, "c": 6.114}, "sites": [["Hg", "4a", 0, 0, 0], ["Sn", "4c", 0, 0.3337, 0.25], ["Se", "4c", 0, 0.6942, 0.25]], "relaxed_in": "r²SCAN+rVV10", "starting_structure": "a calculated one from the Alexandria database"}, "ground_state": {"method": "r²SCAN+rVV10", "program": "dft", "energy_above_hull_meV_per_atom": 67, "magnetic_order": "none"}, "notes_on_the_results": {"notes": ["The plasma frequency is 1.40 eV along b, 1.23 along a and 0.83 along c, with a root mean square of 1.18. On their own k-mesh, these sums have 0.056 states per eV and atom at the Fermi level.", "The resistivity times λ is 146 × 10⁻¹⁶ Ω m² along b, 184 along a and 304 along c, with a harmonic mean of 193.", "In this method it has few carriers, whose number rests on a slight overlap of the bands, so these figures are only rough.", "The remaining notes are on the crystal's structure and ground state.", "Another structure of this formula, one from Alexandria in space group Cmme, lies 24 meV per atom below the crystal."]}, "run_times": {"this_property": ["r²SCAN+rVV10 single point with band energies, 5 runs (6 atoms, 320 k-points): from 7 s (bands at 99 k-points) to 13 s (bands at 320 k-points) on 16 vCPUs (AMD EPYC), summing to 50 s.", "BoltzTraP2, band interpolation and Boltzmann transport, 3 runs (6 atoms, 3 bands): from 4 s (99 irreducible k-points) to 6 s (565 irreducible k-points) on 4 vCPUs (AMD EPYC), summing to 15 s.", "Together these used 14 vCPU-minutes."]}}